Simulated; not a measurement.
{"formula": "MgRu6Si5", "space_group": "Immm", "property": "relaxed structure and formation energy", "method": {"name": "r²SCAN", "program": "dft", "known_error": "On alloys and other crystals with few anions or none in our tests, it missed measured formation enthalpies by 0.05 eV per atom and volumes by 1.5% on average. Its competing phases and elements may have used one too. Put on one zero, their energies agreed within 0.13 meV per atom in nine of ten, but about one magnetic run in fifty ended in another state."}, "notes": ["A learned potential took the relaxation's first steps, and DFT finished it. No distortion of lower symmetry was looked for, except any that an order of spins or orbitals brings, so the crystal may be unstable against one.", "The hull is built from a list of measured and predicted phases of these elements, in the same method. Most of those were relaxed by a learned potential and then loosely by DFT, which in a few left the potential's cell as it was.", "In our tests the cohesive energies of 22 transition metals missed by 0.4 eV per atom on average, and a compound carries its elements' errors in proportion.", "The states at the Fermi level are averaged over about 0.1 eV.", "A label such as Ru1 counts that element's sites, in the structure's order.", "The formation energy is relative to hcp Mg, hcp Ru and diamond Si.", "Our list of phases has no other structure of this formula, so none was compared."], "structure": {"cell": {"a": 4.142, "b": 5.873, "c": 12.381}, "sites": [["Mg", "2a", 0, 0, 0], ["Ru", "4h", 0, 0.2363, 0.5], ["Ru", "8l", 0, 0.2584, 0.1723], ["Si", "2d", 0.5, 0, 0.5], ["Si", "4i", 0, 0, 0.3319], ["Si", "4j", 0.5, 0, 0.161]], "relaxed_in": "r²SCAN", "before_relaxation": {"source": "a calculated one from the Alexandria database", "space_group": "Immm", "cell": {"a": 4.181, "b": 5.944, "c": 12.449}, "sites": [["Mg", "2a", 0, 0, 0], ["Ru", "4h", 0, 0.2361, 0.5], ["Ru", "8l", 0, 0.2592, 0.1724], ["Si", "2d", 0.5, 0, 0.5], ["Si", "4i", 0, 0, 0.3313], ["Si", "4j", 0.5, 0, 0.1604]]}}, "values": {"formation_energy_eV_per_atom": -0.632, "energy_above_hull_meV_per_atom": 0, "cohesive_energy_eV_per_atom": 5.87, "band_gap_eV": 0.0, "states_at_fermi_level_per_eV_per_atom": 0.21, "unenhanced_sommerfeld_coefficient_mJ_per_K2_per_mol_of_atoms": 0.51, "density_g_per_cm3": 8.5, "volume_Å3_per_atom": 12.55, "magnetic_order": "none", "dimensions_of_bonding": 3, "is_polar": false, "nearest_neighbours_Å": {"Ru–Si": 2.49, "Mg–Ru": 2.59}, "neighbours": {"Mg": "8 Ru (4 at 2.59 and 4 at 2.62 Å) and 6 Si (4 at 2.87 and 2 at 2.94 Å)", "Ru1": "6 Si (2 at 2.49, 2 at 2.50 and 2 at 2.52 Å), 2 Mg at 2.59 Å and 6 Ru (1 at 2.78, 4 at 2.97 and 1 at 3.10 Å)", "Ru2": "7 Si at 2.49 to 2.57 Å, 1 Mg at 2.62 Å and 6 Ru at 2.83 to 3.04 Å", "Si1": "8 Ru (4 at 2.49 and 4 at 2.56 Å), 4 Si at 2.94 Å and 2 Mg at 2.94 Å", "Si2": "8 Ru (2 at 2.49, 2 at 2.50 and 4 at 2.51 Å) and 6 Si (4 at 2.94 and 2 at 2.96 Å)", "Si3": "8 Ru (2 at 2.50, 2 at 2.52 and 4 at 2.57 Å), 2 Mg at 2.87 Å and 4 Si (2 at 2.94 and 2 at 2.96 Å)"}, "lowest_mixture_of_other_formulas": [{"formula": "MgRu4Si3", "space_group": "P4/mmm", "share_of_atoms": 0.667, "formation_energy_eV_per_atom": -0.582, "structure_is_from": "Alexandria"}, {"formula": "RuSi", "space_group": "P2_13", "share_of_atoms": 0.333, "formation_energy_eV_per_atom": -0.66, "structure_is_from": "the Materials Project"}], "energy_above_that_mixture_meV_per_atom": -24}, "notes_on_the_results": {"notes": ["The relaxed crystal is itself among the listed phases, one from Alexandria.", "No lower state came from starting with parallel spins."]}, "run_times": {"relaxation_and_ground_state": ["The learned potential PET-MAD, first guess at the structure, which DFT may not use (12 atoms): 15 s on 4 vCPUs (Intel Xeon).", "r²SCAN single point, 5 runs (12 atoms): from 10 s (192 k-points, spin-polarised, light settings) to 18 s (576 k-points) on 4 vCPUs, summing to 72 s.", "r²SCAN relaxation (12 atoms, 243 k-points, 5 steps): 9 s on 4 vCPUs (AMD EPYC 9R45).", "r²SCAN single point with band energies (12 atoms, 320 k-points, bands at 249 k-points): 18 s on 4 vCPUs (AMD EPYC 9R45).", "Together these used 7.6 vCPU-minutes."]}}